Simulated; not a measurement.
{"property": "energy of a planar fault in a random alloy", "host": "Ru", "host_structure": "hcp", "alloy": "Ru(1−x)W(x) at x = 0.083", "fault": "I2 stacking fault on (0 0 0 1)", "series": ["The I2 stacking fault on (0 0 0 1) in hcp Ru(1−x)W(x)", "The I2 stacking fault on (0 0 0 1) in hcp Ru with a guest on a twelfth of the sites of Ru"], "definition": "The energy is the excess over the same cell before it slips, for each unit of area. It's the mean over six planes, each slipped in turn, with no atoms changing places, and so with no segregation. The alloy is taken as random, in the host's structure, and needn't be stable so.", "method": "r²SCAN, with plane waves and PAW, in a leaning periodic cell of 72 atoms with no vacuum, and one fault in its 13 Å. The cell is a special quasirandom one of our own making, with as many guests in each plane, annealed so that their pairs, and the changes in those on slipping, are near a random alloy's. Its volume and c/a and atoms were relaxed. After each slip the atoms and the cell's height relaxed again. The plane waves faded out smoothly about a cutoff of 450 eV, with Gaussian smearing of 0.2 eV, and energies are taken to zero width. It was relaxed on 3×3×2 k-points, and its energy is on 6×6×4. The DFT code's search for lower electronic states ran on each final structure, on the coarser mesh, and included magnetic ones. PBEsol and RPBE repeated every slip as single points on r²SCAN's structures, at 360 and 360 eV. The structures were scaled by 0.996 for PBEsol and 1.011 for RPBE, which brings the pure host to that functional's own volume. There is no spin–orbit coupling, and no vibration or temperature. r²SCAN took 3 such cells, from different seeds, and the energy is their mean. The other methods took the first alone, and add r²SCAN's change from that to the mean. The details below are the first's.", "known_errors": "The changes from the pure host missed their check against six measured alloys, of Cu, Ag, Ni and Ge. All fell, as measured, but five fell too far, and the median error was 91% (19 mJ/m²). In Cu that can take the energy below zero, where the measured ones stay positive. The one semiconductor was GeSi, whose measured change is within its own error. Real alloys needn't be random. Denser k-meshes moved three metallic alloys' energies by about 2 mJ/m² or less, which is up to a third of a small one. Six pure metals in this short cell were within 3 mJ/m² of their own records, which is 16% for Ag. Dilute cells from different seeds can be alike, and then understate the error. ", "fault_energy_mJ_per_m2": {"r2SCAN": 614, "PBEsol": 605, "RPBE": 542}, "agreement": "The methods agree on the sign. They span 72, or 12% of their mean size.", "by_cell_r2SCAN_mJ_per_m2": [614, 614, 614], "by_slip_mJ_per_m2": {"r2SCAN": [642, 597, 624, 613, 593, 614], "PBEsol": [630, 590, 615, 605, 585, 605], "RPBE": [565, 527, 551, 541, 522, 541]}, "standard_deviation_of_single_slips_r2SCAN_mJ_per_m2": 18.0, "at_the_fault_r2SCAN": {"on_the_coarser_mesh_mJ_per_m2": 658, "expansion_along_the_normal_ang": 0.08, "bonds_across_a_plane": {"Ru–Ru": {"count": 30.2, "mean_ang": 2.733}, "Ru–W": {"count": 5.7, "mean_ang": 2.726}, "W–W": {"count": 0.2, "mean_ang": 2.821}}}, "before_the_slip_r2SCAN": {"a_ang": 2.717, "c_ang": 4.285, "a_over_the_host's": 1.0046, "bonds_in_the_cell": {"Ru–Ru": {"count": 361.0, "mean_ang": 2.684}, "Ru–W": {"count": 70.0, "mean_ang": 2.694}, "W–W": {"count": 1.0, "mean_ang": 2.753}}, "mean_bader_charges_e": {"Ru": -0.08, "W": 0.87}, "cell_ang": [[8.15, -4.705, 0.0], [0.0, 9.411, 0.0], [0.0, 0.0, 12.855]], "atoms_ang": ["Ru 1.329 0.796 1.073", "Ru 2.713 3.161 1.065", "Ru 4.098 0.779 1.072", "Ru 5.422 3.127 1.078", "Ru 6.782 0.786 1.067", "W 0.001 7.844 1.065", "Ru 1.375 5.485 1.073", "Ru 2.719 -1.586 1.079", "Ru 4.063 5.499 1.065", "Ru 5.437 -1.565 1.069", "Ru 6.803 -3.905 1.070", "Ru 0.008 3.130 1.074", "W 2.714 1.573 3.193", "Ru 4.083 3.934 3.214", "Ru 5.456 1.573 3.208", "Ru 6.792 3.919 3.210", "Ru 0.003 6.269 3.221", "Ru 1.366 -0.795 3.225", "Ru 2.719 6.267 3.210", "Ru 4.068 -0.806 3.226", "Ru 5.432 -3.146 3.210", "Ru 6.798 -0.775 3.207", "Ru -0.017 1.581 3.221", "Ru 1.339 3.927 3.223", "Ru 1.342 0.793 5.372", "Ru 2.707 3.143 5.362", "Ru 4.059 0.789 5.342", "W 5.419 3.128 5.363", "Ru 6.798 0.785 5.357", "Ru 0.008 7.834 5.348", "Ru 1.363 5.494 5.367", "Ru 2.700 -1.586 5.358", "Ru 4.070 5.503 5.347", "Ru 5.445 -1.572 5.363", "Ru 6.799 -3.902 5.356", "Ru -0.005 3.127 5.347", "Ru 2.704 1.574 7.498", "Ru 4.080 3.930 7.504", "Ru 5.455 1.577 7.505", "Ru 6.793 3.921 7.500", "Ru -0.002 6.271 7.500", "Ru 1.346 -0.780 7.503", "Ru 2.716 6.258 7.499", "W 4.061 -0.788 7.448", "Ru 5.426 -3.149 7.498", "Ru 6.797 -0.771 7.500", "Ru -0.009 1.577 7.500", "Ru 1.346 3.920 7.499", "Ru 1.350 0.789 9.628", "Ru 2.721 3.143 9.644", "Ru 4.083 0.792 9.639", "Ru 5.424 3.126 9.630", "Ru 6.790 0.799 9.642", "Ru 0.010 7.836 9.655", "Ru 1.369 5.491 9.632", "Ru 2.716 -1.590 9.635", "Ru 4.064 5.493 9.646", "W 5.453 -1.577 9.689", "Ru 6.806 -3.916 9.637", "Ru 0.012 3.125 9.641", "W 2.717 1.566 11.806", "Ru 4.098 3.930 11.776", "Ru 5.452 1.583 11.785", "Ru 6.786 3.922 11.781", "Ru 0.004 6.263 11.777", "Ru 1.372 -0.799 11.773", "Ru 2.717 6.271 11.792", "Ru 4.058 -0.805 11.782", "Ru 5.437 -3.159 11.796", "Ru 6.813 -0.779 11.796", "Ru -0.010 1.583 11.776", "Ru 1.339 3.926 11.778"]}, "run_times": ["r²SCAN relaxation of the perfect crystal, in the DFT code (2 atoms): 19 s on 8 vCPUs (AMD EPYC).", "r²SCAN relaxation and single point of the perfect alloy, in the DFT code, 3 runs (72 atoms): 679 to 806 s each on 16 vCPUs (AMD EPYC).", "r²SCAN relaxation and single point of the alloy, slipped on one plane, in the DFT code, 18 runs (72 atoms): 582 to 752 s each on 16 vCPUs (AMD EPYC).", "PBEsol search for the perfect crystal's volume, in the DFT code (2 atoms): 7 s on 8 vCPUs (AMD EPYC).", "PBEsol single points on r²SCAN's structures, in the DFT code, 7 runs (72 atoms): 190 to 259 s each on 16 vCPUs (AMD EPYC).", "RPBE search for the perfect crystal's volume, in the DFT code (2 atoms): 9 s on 8 vCPUs (AMD EPYC).", "RPBE single points on r²SCAN's structures, in the DFT code, 7 runs (72 atoms): 207 to 234 s each on 16 vCPUs (AMD EPYC)."]}